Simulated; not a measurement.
{"formula": "LiPrHf2N4", "space_group": "Cmcm", "property": "effective masses", "method": {"name": "r²SCAN without spin–orbit coupling or phonons, as the bare bands' conductivity masses, averaged over each edge's carriers at 300 K", "program": "Our DFT code and BoltzTraP2 26.3.1"}, "notes": ["A carrier's mass is the harmonic mean over directions.", "The distance to the next band is the least at one k-point, among the states within 0.1 eV of the edge.", "Real 4f levels, which are left out, can lie within the gap, and then take the place of a band edge.", "Coordinates of k are in the reciprocal axes of the conventional cell.", "The remaining notes are on the crystal's structure and ground state.", "Pr is calculated as trivalent, with its 4f electrons held in the core, so their moment and levels are left out. Its PAW file is pslibrary's, regenerated with an added f projector that was set by agreement with VASP.", "The ground state's values with spin–orbit coupling are our DFT code's without it, plus the changes that VASP finds in r²SCAN, since our DFT code can't add it with our PAW files that hold 4f electrons in the core."], "caution": "Some of these results are doubtful; see the notes after them.", "values": {"electron_mass_mₑ": 0.39, "electron_masses_by_direction_mₑ": {"along a": 0.25, "along c": 0.48, "along b": 0.6}, "electron_density_of_states_mass_mₑ": 0.42, "effective_density_of_conduction_states_at_300_K_per_cm3": 6.8e+18, "conduction_bottom_at": "zone-boundary point k = (0, 1, 0)", "distance_to_the_next_conduction_band_eV": 0.89, "hole_mass_mₑ": 1.1, "hole_masses_by_direction_mₑ": {"along c": 0.49, "along a": 2.2, "along b": 4.8}, "hole_density_of_states_mass_mₑ": 1.8, "effective_density_of_valence_states_at_300_K_per_cm3": 6e+19, "valence_top_at": "Γ", "distance_to_the_next_valence_band_eV": 0.0}, "structure": {"cell": {"a": 3.286, "b": 10.758, "c": 11.019}, "sites": [["Li", "4c", 0, 0.1618, 0.25], ["Pr", "4c", 0, 0.8943, 0.25], ["Hf", "8f", 0, 0.3658, 0.5578], ["N", "4a", 0, 0, 0], ["N", "4c", 0, 0.565, 0.25], ["N", "8f", 0, 0.2614, 0.1088]], "relaxed_in": "r²SCAN", "starting_structure": "a calculated one from the Alexandria database"}, "ground_state": {"method": "r²SCAN", "program": "our DFT code", "energy_above_hull_meV_per_atom": 0, "magnetic_order_without_4f_moments": "none"}, "notes_on_the_results": {"notes": ["The gap of these bands, 0.31 eV, is well under HSE06's with spin–orbit coupling, 0.79, so a light band's mass is probably too light.", "The remaining notes are on the crystal's structure and ground state.", "In r²SCAN, a gap as narrow as this crystal's is often half the real one, or less."], "on_the_method": {"known_error": "These bands' gap is far from HSE06's, which our tests don't cover, and a light band's mass can then be off by a factor of two or more."}}, "run_times": {"this_property": ["Our DFT code, r²SCAN single point with band energies, 6 runs (16 atoms, 180 k-points): from 13 s (bands at 68 k-points) to 35 s (bands at 218 k-points) on 16 vCPUs (Intel Xeon), summing to 2.5 min.", "BoltzTraP2, band interpolation and Boltzmann transport (16 atoms, 6 bands, 719 irreducible k-points): 25 s on 4 vCPUs (Intel Xeon).", "Together these used 41 vCPU-minutes."]}}